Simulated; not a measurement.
{"material": "amorphous La₅₉Si₃₀Zr₁₁ oxide", "nominal_atomic_percent": {"La": 21.81, "O": 63.03, "Si": 11.09, "Zr": 4.07}, "how_its_cells_were_made": "The learned potential PET-MAD-S 1.6 cooled 6 melts of about 100 atoms (starting temperature 3700 to 4500 K) at 82 to 98 K/ps, with its pressure corrected to DFT's, to 45% of their starting temperature, and then to 300 K in a few ps. VASP, in r²SCAN+rVV10 without spin, then relaxed each glass's atoms and volume at 0 K. Springs kept the hot anions from pairing. So fast a quench leaves more disorder than a real glass has, and the composition may really crystallise or unmix.", "cell": "Number 1 of 6. One cell's values scatter about the glass's.", "atoms_in_the_cell": {"La": 22, "O": 63, "Si": 11, "Zr": 4}, "structure": {"method": "A learned potential's quench, last relaxed in r²SCAN+rVV10 by our DFT code.", "cubic_cell_side_angstrom": 11.403, "positions_angstrom": {"La": [[4.83, 5.18, 9.83], [7.45, 1.3, 7.98], [7.18, 8.26, 7.75], [4.36, 2.21, 6.23], [3.5, 7.22, 6.94], [8.89, 7.21, 4.3], [11.25, 0.63, 1.84], [1.13, 5.93, 10.01], [8.55, 2.88, 4.04], [7.31, 3.18, 0.46], [3.08, 1.39, 10.24], [10.76, 8.28, 1.61], [4.19, 1.78, 2.7], [1.21, 5.58, 4.31], [6.59, 7.62, 0.59], [11.16, 7.93, 7.22], [3.22, 9.15, 9.95], [9.76, 10.68, 5.11], [8.97, 10.32, 10.23], [10.32, 4.25, 7.17], [1.71, 9.6, 4.47], [7.7, 11.38, 2.0]], "O": [[3.36, 9.94, 6.09], [1.12, 9.91, 2.0], [11.14, 1.47, 6.72], [2.78, 1.86, 4.71], [0.3, 10.15, 6.46], [1.98, 11.32, 8.89], [0.25, 2.35, 10.99], [5.58, 6.17, 7.76], [9.78, 10.35, 1.09], [6.64, 10.07, 0.09], [10.06, 1.08, 9.27], [2.02, 2.02, 1.35], [4.99, 3.96, 0.78], [2.48, 10.92, 0.1], [11.01, 3.32, 4.34], [10.54, 5.98, 5.71], [9.31, 3.58, 9.98], [4.09, 6.12, 4.94], [0.68, 3.86, 8.69], [3.3, 4.15, 2.88], [7.73, 0.55, 5.75], [1.95, 7.4, 2.9], [2.97, 2.56, 8.12], [4.79, 7.34, 10.33], [8.25, 5.68, 8.0], [7.07, 0.99, 10.35], [3.29, 11.0, 2.8], [1.87, 7.74, 8.66], [6.99, 2.22, 2.49], [9.38, 0.9, 3.29], [8.95, 8.53, 6.25], [1.59, 3.9, 6.26], [8.27, 7.84, 10.06], [7.5, 10.15, 3.9], [0.37, 4.19, 1.46], [1.6, 7.52, 0.28], [7.12, 5.43, 10.9], [4.7, 11.11, 9.89], [2.88, 5.18, 8.27], [4.8, 9.06, 8.02], [1.54, 7.46, 5.69], [5.67, 3.95, 5.16], [5.66, 5.45, 2.86], [6.01, 9.8, 5.93], [10.27, 5.92, 0.21], [5.94, 3.34, 8.14], [10.8, 9.74, 8.99], [2.35, 3.98, 10.99], [5.11, 0.35, 7.31], [3.54, 8.86, 1.29], [5.5, 0.61, 4.4], [9.05, 4.17, 1.92], [8.27, 3.31, 6.47], [5.25, 0.89, 0.73], [8.34, 7.75, 1.99], [9.33, 1.61, 0.37], [10.63, 6.21, 8.83], [0.45, 0.31, 4.11], [3.79, 6.27, 1.25], [6.84, 6.13, 5.17], [10.67, 6.09, 2.81], [7.75, 10.43, 8.34], [10.61, 8.87, 3.87]], "Si": [[4.36, 4.89, 1.95], [10.08, 2.22, 10.46], [2.68, 7.45, 1.49], [1.32, 3.23, 0.56], [4.72, 10.24, 6.89], [5.48, 5.46, 4.5], [5.88, 0.01, 10.91], [2.65, 10.26, 1.55], [2.04, 3.85, 7.83], [6.62, 11.01, 4.98], [10.36, 5.05, 1.61]], "Zr": [[0.82, 2.01, 5.13], [0.21, 11.33, 8.11], [8.89, 5.92, 9.94], [6.79, 4.72, 6.97]]}}, "density": {"method": "The volume that VASP's r²SCAN+rVV10 gave after the learned potential's quench.", "known_error": "It was 4% from the measured density (root mean square) in 45 oxide glasses and dense films.", "g_per_cm3": 5.31}, "thermal_conductivity": {"method": "Calculated by the harmonic theory of Allen and Feldman, in r²SCAN+rVV10 without spin, by our plane-wave PAW DFT code. That relaxed the cell's atoms again at its volume, to 0.003 eV/Å, and found its force constants by perturbation theory, at 500 eV and Γ. They were interpolated to 4×4×4 wavevectors, with the long-ranged forces of the Born charges. A mode's diffusivity sums its couplings to the others by the heat flux, and we gave that sum's delta function a Gaussian's standard deviation of 1 meV, which is four spacings of the lower half of the modes. The modes have Bose–Einstein statistics, and the structure is frozen at every temperature. Anharmonicity, the long free paths of sound waves, any electrons' heat and a film's interfaces are left out.", "known_error": "It usually reads low, and it failed its check on films. For about 55 bulk oxide glasses at room temperature, it gave a median 0.8 of the measured value, and 0.65 to 1.1 for eight in ten. About a quarter of those were measured as diffusivities, which we multiplied by our own heat capacities. For 19 oxide and nitride films the median was 0.8 too, but that range was 0.5 to 1.6, and it predicted the changes between one laboratory's films no better than assuming none. In–Zn and In–Ga–Zn oxides read 0.45 to 0.75, and no oxide of Hf or Zr could be checked. Other temperatures are nearly unchecked, and the cold values can be much lower still, as Si₃N₄'s was at 100 K.", "at_300_k_w_per_m_k": 0.675, "along_x_y_and_z_at_300_k_w_per_m_k": [0.634, 0.676, 0.717], "by_temperature_w_per_m_k": {"100 K": 0.374, "150 K": 0.496, "200 K": 0.58, "250 K": 0.636, "300 K": 0.675, "400 K": 0.724, "500 K": 0.751, "600 K": 0.767}}, "dielectric_response": {"method": "Perturbation theory in r²SCAN+rVV10 by our DFT code, on a shifted 2×2×2 mesh, with the ions' part from the harmonic modes at Γ. One soft mode can dominate that part in a cell.", "known_error": "These weren't themselves checked against measurements. In 356 oxide cells both constants were a median 2% above those of a method in VASP, whose static constant erred by about 25% against measured oxides. That one was 1.6 to 1.8 times too high for five of nine films with much La or Zr, and only 0.4 to 0.6 of the four highest measured constants, those of Nb₂O₅, SrTa₂O₆, LaLuO₃ and a bismuth borate.", "electronic_dielectric_constant": 3.71, "static_dielectric_constant": 18.9, "mean_born_charges_e": {"La": 4.06, "O": -2.28, "Si": 3.27, "Zr": 4.61}}, "run_times": ["r²SCAN+rVV10 relaxation, perturbation theory with a field and Allen–Feldman sums in our DFT code (100 atoms): 676 s on 16 vCPUs (AMD EPYC)."]}